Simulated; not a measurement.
{"formula": "Cs3(NH3)4F3", "space_group": "I-43d", "property": "refractive index and optical absorption", "method": {"name": "r²SCAN by independent particles, moved to HSE06's gap, without excitons, local fields, phonons or spin–orbit coupling", "program": "dft", "known_error": "In our tests on 54 crystals with direct gaps over 1.2 eV, it missed the refractive index measured below the gap by 3% on average, while Abbe numbers were about a quarter too high, and absorption near the edge was often only half the measured."}, "notes": ["The onsets rest on HSE06's gap, which is too narrow in such halides, and leave out excitons, which lower a real edge and so take back part of that error. In our tests on five, that gap lay from 1.5 eV under the measured edge of absorption to 0.3 above it.", "The remaining notes are on the crystal's structure and ground state.", "The gap in r²SCAN is typically 20 to 30% too narrow, by our tests."], "structure": {"cell": {"a": 10.267}, "sites": [["Cs", "12a", 0.375, 0, 0.25], ["N", "16c", 0.0968, 0.0968, 0.0968], ["H", "48e", 0.0195, 0.0591, 0.1471], ["F", "12b", 0.875, 0, 0.25]], "relaxed_in": "r²SCAN", "starting_structure": "a calculated one from the Materials Project"}, "values": {"refractive_index_at_long_wavelengths": 1.53, "electronic_permittivity": 2.34, "refractive_index_at_589_nm": 1.54, "abbe_number": 68, "onset_of_direct_absorption_at_1_per_μm_eV": 6.77, "onset_above_band_gap_eV": 0.09, "onset_of_direct_absorption_at_10_per_μm_eV": 8.15, "direct_absorption_at_589_nm_per_μm": 0, "efficiency_of_an_ideal_solar_cell_0.5_μm_thick_by_direct_absorption_percent": 0.0}, "ground_state": {"method": "r²SCAN", "program": "dft", "energy_above_hull_meV_per_atom": 0, "magnetic_order": "none"}, "notes_on_the_results": {"notes": ["Every transition is moved up by 0.98 eV, which makes the least direct gap 6.68 eV, as in HSE06. That is also its band gap.", "The transition across r²SCAN's least direct gap, at Γ, is allowed: its Kane energy 2|p|²/m is 1.63 eV, as a mean over polarisations. That is summed over the 3 transitions within about 0.03 eV of the lowest.", "Up to 14 eV, the mean ε₂, smoothed, has peaks of 2.2 at 8.6 eV, 2.0 at 9.5 eV, 1.1 at 12.1 eV and 2.6 at 13.3 eV."]}, "run_times": {"this_property": ["HSE06 single point with band energies (44 atoms, 3×3×3 k-mesh, bands at 3 k-points): 60 s on 16 vCPUs (AMD EPYC).", "r²SCAN single point with independent-particle optics, 2 runs (44 atoms, 32 k-points): 31 s (1 k-point for the optics, 85 empty bands) and 14 min (129 empty bands) on 4 vCPUs (AMD EPYC).", "Together these used 76 vCPU-minutes."]}}